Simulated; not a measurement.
{"formula": "La2RhAg", "space_group": "R3m", "property": "plasma frequency and Fermi velocity", "method": {"name": "r²SCAN", "program": "The DFT code and BoltzTraP2 26.3.1", "known_error": "In our tests on 28 metals, its plasma frequencies missed the measured ones by 13% in the median and were mostly too high, most of all in the magnets Fe and FeSn, at 1.7 and 2.6 times the measured."}, "notes": ["BoltzTraP2 interpolated the bands from 1513 irreducible k-points. The sums over the Fermi surface are at 300 K, without spin–orbit coupling. The plasma frequency is Drude's, unscreened. All electrons are taken to have one mean free path λ, which isn't calculated. Correlations that make electrons heavier are left out."], "structure": {"cell": {"a": 4.193, "c": 22.605}, "sites": [["La", "3a", 0, 0, 0], ["La", "3a", 0, 0, 0.1943], ["Rh", "3a", 0, 0, 0.5962], ["Ag", "3a", 0, 0, 0.4318]], "relaxed_in": "r²SCAN", "starting_structure": "a calculated one from the Alexandria database"}, "values": {"plasma_frequency_eV": 2.5, "rms_fermi_velocity_1e5_m_per_s": 3.86, "resistivity_times_mean_free_path_1e-16_ohm_m2": 32.4, "lowest_plasma_frequency_eV": 2.3, "highest_plasma_frequency_eV": 2.6, "resistivity_times_mean_free_path_along_best_axis_1e-16_ohm_m2": 30.9, "resistivity_times_mean_free_path_along_worst_axis_1e-16_ohm_m2": 35.8}, "ground_state": {"method": "r²SCAN", "program": "dft", "energy_above_hull_meV_per_atom": 65, "magnetic_order": "none"}, "notes_on_the_results": {"notes": ["The plasma frequency is 2.60 eV in the ab plane and 2.30 along c, with a root mean square of 2.50. On their own k-mesh, these sums have 0.46 states per eV and atom at the Fermi level.", "The resistivity times λ is 30.9 × 10⁻¹⁶ Ω m² in the ab plane and 35.8 along c, with a harmonic mean of 32.4.", "The remaining notes are on the crystal's structure and ground state.", "The crystal lies 65 meV per atom above another structure of this formula, one built by analogy with a form of La₂CoAg, in space group P2_1/m."]}, "run_times": {"this_property": ["r²SCAN single point with band energies, 5 runs (4 atoms, 400 k-points): from 8 s (bands at 80 k-points) to 59 s (bands at 320 k-points) on 4 vCPUs, summing to 2.5 min.", "r²SCAN single point with band energies, 2 runs (4 atoms, 400 k-points): 13 s (bands at 512 k-points) and 26 s (bands at 1,513 k-points) on 16 vCPUs (Intel Xeon).", "BoltzTraP2, band interpolation and Boltzmann transport, 4 runs (4 atoms, 3 bands): from 3 s (80 irreducible k-points) to 12 s (1,513 irreducible k-points) on 4 vCPUs (AMD EPYC), summing to 21 s.", "Together these used 22 vCPU-minutes."]}}